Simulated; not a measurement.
{"formula": "PdRh5Te8", "space_group": "F-43m", "property": "orbital make-up of the electronic states", "method": {"name": "r²SCAN, with Löwdin's projections of the states", "program": "our DFT code", "known_error": "In our tests on 61 crystals, our DFT code and VASP agreed within 0.05 eV on a centre and 1 point on a share nine times in ten, but another choice of orbitals often changes a share by 10 to 60% of itself, and typically moves a centre by 0.1 eV, or by 0.3 for an early metal's d and 0.7 for a metal's p."}, "notes": ["Our DFT code projects the states on free atoms' orbitals, made orthogonal by Löwdin's method, and our own script averages over energy, so counts and shares are approximate.", "A shell's centre is the mean energy of the middle 80% of its filled states, over all its element's atoms, and its marks are the means around their 10% and 90% points. Its count includes its share of the bonds, so a formally empty shell has one too.", "Energies are from the Fermi level, and states are counted down to −12 eV, or −17 for Te 5s and Te 5p. A shell may have gaps between its marks, so its centre is a mean and needn't be a level. Weight in a distant band can pull a mark far out, and the centre too.", "Densities of states are of both spins, and are converged to about 5%, except beside narrow peaks and in dips. Those at the Fermi level are averaged over about 0.1 eV, so beside a steep edge they take in its tail.", "The rest of the states lies in shells that aren't named, such as most elements' outer s, or in no orbital, as between the atoms. Most metals' empty p shells aren't projected on, so their neighbours' counts and shares take in part of that weight.", "These states are calculated without spin–orbit coupling, which would split Te 5p."], "structure": {"cell": {"a": 11.028}, "sites": [["Pd", "4a", 0, 0, 0], ["Rh", "4c", 0.25, 0.25, 0.25], ["Rh", "16e", 0.6253, 0.6253, 0.6253], ["Te", "16e", 0.3832, 0.3832, 0.3832], ["Te", "16e", 0.864, 0.864, 0.864]], "relaxed_in": "r²SCAN", "starting_structure": "a calculated one from the Alexandria database"}, "values": {"filled_shells": {"Pd 4d": {"electrons_per_atom": 9.3, "centre_eV": -2.86, "lower_mark_eV": -4.7, "upper_mark_eV": -1.2}, "Rh 4d": {"electrons_per_atom": 8.4, "centre_eV": -2.58, "lower_mark_eV": -4.8, "upper_mark_eV": -1.0}, "Te 5s": {"electrons_per_atom": 1.8, "centre_eV": -11.75, "lower_mark_eV": -12.7, "upper_mark_eV": -7.9}, "Te 5p": {"electrons_per_atom": 4.0, "centre_eV": -3.57, "lower_mark_eV": -5.5, "upper_mark_eV": -0.9}}, "states_at_the_fermi_level_per_eV_per_atom": 0.51, "mean_states_per_eV_per_atom_in_ranges_from_the_fermi_level": {"−1.5 to 0 eV": 0.77, "−0.3 to 0 eV": 0.57, "0 to 0.3 eV": 0.28, "0 to 1.5 eV": 0.36}, "shares_at_the_fermi_level_percent": {"Te 5p": 45, "Rh 4d": 41, "Pd 4d": 4, "Te 5s": 3, "the rest": 6}, "states_at_the_fermi_level_per_eV_per_atom_of_its_element": {"Pd 4d": 0.32, "Rh 4d": 0.59, "Te 5s": 0.026, "Te 5p": 0.41}}, "ground_state": {"method": "r²SCAN", "program": "our DFT code", "energy_above_hull_meV_per_atom": 0, "magnetic_order": "none"}, "notes_on_the_results": {"notes": ["Within 1.5 eV of the Fermi level the density of states, per eV and atom and averaged over about 0.1 eV, is highest (1.71) at the lower end of that range. Within 1.5 eV of the Fermi level it is lowest (0.23) at +0.90 eV."]}, "run_times": {"this_property": ["Our DFT code, r²SCAN single point with density of states (14 atoms, 6×6×6 k-mesh, 11×11×11 k-mesh for the density of states): 29 s on 16 vCPUs (AMD EPYC)."]}}